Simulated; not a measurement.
{"formula": "Sr2Y2Bi2P", "space_group": "I4/mmm", "property": "electric field gradients and quadrupole couplings", "method": {"name": "r²SCAN+rVV10", "program": "dft", "known_error": "In our tests on 74 crystals, 83 quadrupole couplings of various elements lay typically 10% from the measured ones, and within 25% four times in five, though small ones can be far off."}, "notes": ["The gradients are for atoms at rest. Vzz is the tensor's principal value of largest size. A coupling is the size of eQVzz/h, for the isotope's tabulated quadrupole moment Q (Stone, IAEA, INDC(NDS)-0833, 2021, and for Bi arXiv:2503.19488). The gradients are calculated with harder PAW data than usual, which can change the gradients at elements other than Bi by about a tenth.", "Spin–orbit coupling is left out, which can move the gradients at and beside Bi. In our tests it moved some heavy elements' by next to nothing, and Bi's in Bi₂Se₃ by over half."], "caution": "Some of these results are doubtful; see the notes after them.", "values": {"sites": {"Sr": {"Vzz_1e21_V_per_m2": -8.04, "asymmetry": 0.0, "isotope": "87Sr", "quadrupole_coupling_size_MHz": 59.3, "highest_NQR_line_MHz": 9.88}, "Y": {"Vzz_1e21_V_per_m2": -19.1, "asymmetry": 0.29}, "Bi": {"Vzz_1e21_V_per_m2": -17.3, "asymmetry": 0.0, "Vzz_axis": "along c (towards a neighbouring Sr)", "isotope": "209Bi", "quadrupole_coupling_size_MHz": 176, "highest_NQR_line_MHz": 29.4}, "P": {"Vzz_1e21_V_per_m2": 3.58, "asymmetry": 0.0}}}, "structure": {"cell": {"a": 5.236, "c": 17.136}, "sites": [["Sr", "4e", 0, 0, 0.1737], ["Y", "4c", 0, 0.5, 0], ["Bi", "4e", 0, 0, 0.3717], ["P", "2a", 0, 0, 0]], "relaxed_in": "r²SCAN+rVV10", "starting_structure": "a calculated one from the Alexandria database"}, "ground_state": {"method": "r²SCAN+rVV10", "program": "dft", "energy_above_hull_meV_per_atom": 110, "magnetic_order": "none"}, "notes_on_the_results": {"notes": ["By Löwdin's projections, Bi's p orbital along the axis of Vzz holds 1.36 electrons, and the two across it 1.32 each on average. These counts move charge from anions to cations, so they compare only between sites with like neighbours, and to about 0.03 electron. In our tests an imbalance of under 0.2 electron followed the gradient poorly.", "At Sr, Y and P, a coarser mesh of k-points may change the gradient by up to a quarter, or by 0.04 × 10²¹ V/m² where it is small."]}, "run_times": {"this_property": ["r²SCAN+rVV10 single point with electric field gradients, 2 runs (7 atoms, 800 eV cutoff): 25 s (800 k-points) and 26 s (1,728 k-points) on 16 vCPUs (AMD EPYC).", "r²SCAN+rVV10 single point (7 atoms, 392 k-points): 22 s on 4 vCPUs (AMD EPYC).", "Together these used 15 vCPU-minutes."]}}